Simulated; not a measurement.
{"material": "amorphous SiO₂/largely crystalline HfO₂ with an oxide layer of 75% La and 25% Sn", "family": "dipole layers between amorphous silica and largely crystalline hafnia", "design": {"dopant": "Sn", "codopant": "La", "share": 75}, "added_cations_1e14_per_cm2": {"La": 5.44, "Sn": 1.81}, "method": "Learned potentials made this structure. NEP89 quenched the two films, and PET-MAD relaxed them, and then, with every mass set to 25 u, melted the middle of the stack at 5000 K, held it at 3200 K for 4.5 ps, cooled it to 1400 K in 9 ps and then to 100 K, and relaxed it. r²SCAN at 500 eV (PAW, Γ point, dipole correction) then relaxed it for up to 12 steps, towards 0.12 eV/Å. Atoms tagged 0 stayed where the potentials put them, and those tagged 2 moved as one body. The undoped stacks' and crystalline oxides' values were calculated beforehand in the DFT code, with the same PAW files. A threshold shift is the vacuum step of a blank, which is the same stack with a layer of HfO₂, less this stack's.", "check_against_measurements": "This method missed its check: for six elements, differences between mean shifts were 0.32 V off, where 0.25 was allowed and predicting no change gives 0.44. That supports a large change's direction, and not its size. The other quantities are unchecked. No measured shift was compared for Sn.", "limits": "There is no silicon channel, gate metal or fixed charge, and the layer was put at the interface by hand. The potentials have no explicit long-range electrostatics. PET-MAD's energies favour large dipoles more than r²SCAN's do, so it probably exaggerates differences between layers. The slab's free faces can set its gap. The melt's height is fixed by an assumed volume for each oxide, which the added thickness mostly repeats.", "note": "This is one small glass. Its step scatters from glass to glass by 0.6 to 1.2 V, depending on the layer, so only the mean of many is a prediction. A state's shares are as the DFT code divides it among the atoms, and another division would give other shares.", "zero_of_the_shifts": "The blank only adds HfO₂ to HfO₂, which should shift nothing, yet its vacuum step lies 0.26 ± 0.05 V from that of the stack with no layer, for an unknown cause. So the zero of these shifts is unsure by about that much, and those from the blank were mostly more negative than the measured ones.", "threshold_shift_of_all_cells_V": {"mean": -0.511, "standard_error": 0.065, "cells": 123, "mean_from_the_stack_with_no_layer": -0.237}, "r2SCAN": {"vacuum_step_hafnia_less_silica_eV": -0.469, "slab_gap_eV": 3.883, "highest_filled_state_shares": {"Si": 0.0, "O": 0.94, "Hf": 0.04, "La": 0.02, "Sn": 0.0}, "lowest_empty_state_shares": {"Si": 0.04, "O": 0.61, "Hf": 0.04, "La": 0.13, "Sn": 0.18}, "threshold_shift_V": -0.935, "largest_force_left_eV_per_angstrom": 0.09, "dopants": {"La": {"effective_coordination_number": 5.1, "oxygen_bond_angstrom": 2.418, "share_of_its_oxygens_on_Si": 0.29, "share_of_its_oxygens_on_Hf": 0.71}, "Sn": {"effective_coordination_number": 4.95, "oxygen_bond_angstrom": 2.016, "share_of_its_oxygens_on_Si": 0.1, "share_of_its_oxygens_on_Hf": 0.6}}, "Si_O_Si_bridges": 44, "oxygens_on_one_Si": 8, "O_O_bonds": 0}, "structure_from_the_learned_potentials": {"cell_angstrom": [10.5, 10.5, 29.0], "elements": "Si O Si O O Si Si O Si O O O O Si O Si O O O O Si O Si O O Si Si Si O O O O Si O O Si O O O Si O O O Si O Si O O O O O O O Si Si O O O O O O O Si Si Si O Si O O Si O O O Hf O O O Hf Hf O Hf O O O O O O O O O O Hf O O O Hf O O O Hf O O O O O Hf O O O Hf O Hf O Hf Hf O Hf O O O O O Hf Hf O Hf Hf O O O Hf O Hf Hf O O Hf O O O Hf O Hf Hf O O La La O O Sn O O O La La O O O La Sn O La O O", "tags": "000011000110111111111010000111101010110101001101010011001110000000001100122111212212122122211111112122112221221221221211122211112212211221222111111111111111111111111", "positions_angstrom": [[4.75, 7.036, 8.465], [2.42, 5.132, 5.719], [0.911, 1.338, 5.984], [9.968, 1.146, 5.215], [8.159, 0.545, 11.854], [7.324, 5.658, 9.153], [4.015, 5.354, 6.097], [6.361, 6.863, 8.675], [9.177, 10.267, 5.648], [10.012, 7.735, 9.302], [5.502, 0.738, 11.693], [8.077, 5.046, 7.818], [1.781, 4.129, 12.269], [4.11, 0.753, 10.842], [6.406, 4.58, 9.987], [9.478, 7.262, 10.733], [0.377, 4.334, 10.123], [10.473, 6.364, 11.666], [4.495, 0.866, 9.262], [1.916, 8.775, 9.523], [1.664, 4.731, 9.183], [4.184, 5.686, 7.706], [3.02, 8.38, 10.655], [8.884, 2.545, 7.93], [4.571, 6.675, 5.309], [6.017, 2.934, 6.072], [1.333, 4.062, 6.313], [6.928, 1.351, 11.232], [2.477, 7.514, 11.888], [4.569, 4.057, 11.956], [3.472, 9.83, 11.219], [9.097, 10.41, 7.288], [3.101, 3.62, 11.431], [2.568, 8.235, 5.328], [3.124, 1.968, 11.337], [8.727, 3.839, 6.956], [9.054, 8.708, 11.395], [7.0, 1.289, 9.61], [7.56, 3.459, 5.867], [0.262, 4.706, 11.748], [10.188, 4.301, 6.319], [6.947, 2.849, 11.873], [1.618, 2.688, 5.478], [0.97, 7.788, 8.681], [3.001, 4.338, 9.997], [9.514, 10.349, 11.21], [4.386, 8.223, 7.405], [0.258, 0.139, 12.142], [6.209, 0.022, 7.324], [9.709, 0.523, 9.702], [0.701, 8.116, 7.146], [10.209, 9.089, 5.127], [1.624, 6.304, 8.824], [4.319, 2.451, 15.757], [6.171, 10.5, 5.694], [0.667, 1.459, 7.584], [8.224, 6.31, 10.349], [5.462, 3.517, 15.2], [4.188, 7.498, 9.919], [5.818, 1.536, 5.232], [7.659, 10.104, 5.118], [1.819, 3.884, 7.834], [4.148, 8.184, 5.782], [5.887, 1.155, 8.433], [1.2, 8.951, 5.842], [4.926, 4.071, 5.679], [9.696, 1.158, 8.174], [5.078, 9.391, 5.192], [9.65, 4.094, 12.69], [6.138, 4.256, 11.562], [1.77, 10.483, 5.854], [5.759, 2.565, 7.642], [1.796, 7.612, 20.219], [4.46, 2.482, 23.458], [0.459, 9.486, 21.87], [6.752, 5.267, 12.64], [4.766, 1.036, 19.339], [8.294, 9.256, 19.273], [7.126, 7.732, 22.355], [0.708, 2.526, 17.963], [4.462, 5.98, 23.457], [3.316, 0.732, 23.88], [3.816, 9.178, 18.203], [5.758, 7.73, 23.827], [1.52, 5.926, 18.152], [0.462, 5.984, 21.869], [5.71, 9.484, 21.871], [3.584, 3.563, 16.797], [0.507, 4.232, 23.824], [8.236, 2.482, 22.066], [8.238, 5.982, 22.064], [5.817, 6.151, 19.82], [6.999, 7.881, 20.186], [10.456, 0.15, 15.92], [9.815, 8.012, 19.899], [3.124, 7.232, 18.459], [1.663, 0.833, 20.198], [9.82, 0.161, 19.302], [8.566, 4.232, 23.877], [8.123, 4.307, 18.534], [5.707, 2.483, 21.871], [3.318, 7.733, 23.879], [9.685, 4.276, 19.9], [2.032, 5.883, 14.726], [0.456, 2.481, 21.867], [9.711, 2.481, 23.454], [3.315, 4.233, 23.882], [4.434, 7.635, 19.994], [5.757, 4.231, 23.827], [9.714, 9.481, 23.458], [7.129, 0.337, 20.09], [9.711, 5.981, 23.454], [0.509, 0.733, 23.826], [9.59, 1.833, 16.748], [1.874, 4.232, 22.354], [2.988, 9.483, 22.067], [5.204, 9.606, 19.728], [5.71, 5.982, 21.87], [8.931, 8.691, 17.413], [6.739, 6.04, 17.935], [1.685, 4.008, 20.247], [8.568, 0.734, 23.882], [4.462, 9.482, 23.456], [7.124, 0.732, 22.356], [4.567, 7.999, 13.993], [0.883, 9.457, 19.729], [5.241, 4.992, 16.765], [9.878, 6.971, 15.574], [2.985, 2.483, 22.069], [2.989, 5.981, 22.067], [6.582, 1.422, 18.168], [5.758, 0.734, 23.829], [1.874, 0.731, 22.352], [0.197, 6.09, 19.68], [1.339, 8.676, 17.869], [8.236, 9.482, 22.073], [1.876, 7.732, 22.353], [6.21, 3.423, 17.909], [8.567, 7.729, 23.881], [0.509, 7.733, 23.825], [7.124, 4.232, 22.353], [4.222, 6.819, 16.735], [0.242, 8.734, 16.253], [10.476, 2.363, 19.796], [6.447, 9.61, 18.106], [9.289, 5.986, 18.106], [0.75, 4.825, 16.182], [1.225, 1.025, 14.003], [8.578, 2.298, 18.736], [1.728, 8.957, 14.789], [8.11, 6.984, 16.612], [6.966, 4.524, 20.232], [8.84, 3.869, 16.578], [10.363, 2.626, 15.041], [3.366, 2.914, 19.174], [4.96, 9.289, 16.208], [5.017, 1.239, 16.623], [7.742, 1.161, 16.54], [4.287, 5.282, 18.812], [7.947, 3.732, 14.313], [2.659, 7.469, 13.851], [7.004, 8.312, 15.467], [6.653, 7.393, 13.494], [6.987, 5.696, 15.383], [3.273, 1.789, 14.734]]}, "structure_after_r2SCAN": {"cell_angstrom": [10.5, 10.5, 29.0], "elements": "Si O Si O O Si Si O Si O O O O Si O Si O O O O Si O Si O O Si Si Si O O O O Si O O Si O O O Si O O O Si O Si O O O O O O O Si Si O O O O O O O Si Si Si O Si O O Si O O O Hf O O O Hf Hf O Hf O O O O O O O O O O Hf O O O Hf O O O Hf O O O O O Hf O O O Hf O Hf O Hf Hf O Hf O O O O O Hf Hf O Hf Hf O O O Hf O Hf Hf O O Hf O O O Hf O Hf Hf O O La La O O Sn O O O La La O O O La Sn O La O O", "tags": "000011000110111111111010000111101010110101001101010011001110000000001100122111212212122122211111112122112221221221221211122211112212211221222111111111111111111111111", "positions_angstrom": [[4.75, 7.036, 8.465], [2.42, 5.132, 5.719], [0.911, 1.338, 5.984], [9.968, 1.146, 5.215], [8.15, 0.494, 11.821], [7.333, 5.662, 9.151], [4.015, 5.354, 6.097], [6.361, 6.863, 8.675], [9.177, 10.267, 5.648], [10.005, 7.728, 9.261], [5.506, 0.816, 11.666], [8.077, 5.046, 7.818], [1.865, 4.207, 12.222], [4.126, 0.821, 10.812], [6.441, 4.574, 9.968], [9.518, 7.263, 10.704], [0.448, 4.36, 10.071], [10.514, 6.374, 11.626], [4.485, 0.903, 9.232], [1.897, 8.81, 9.496], [1.735, 4.762, 9.16], [4.184, 5.686, 7.706], [3.026, 8.452, 10.612], [8.884, 2.545, 7.93], [4.571, 6.675, 5.309], [6.017, 2.934, 6.072], [1.333, 4.062, 6.313], [6.959, 1.371, 11.214], [2.539, 7.598, 11.862], [4.66, 4.093, 11.927], [3.449, 9.918, 11.168], [9.097, 10.41, 7.288], [3.194, 3.709, 11.404], [2.568, 8.235, 5.328], [3.148, 2.045, 11.31], [8.727, 3.839, 6.956], [9.11, 8.702, 11.392], [7.012, 1.278, 9.591], [7.56, 3.459, 5.867], [0.342, 4.724, 11.683], [10.188, 4.301, 6.319], [7.038, 2.864, 11.834], [1.618, 2.688, 5.478], [0.97, 7.788, 8.681], [3.086, 4.396, 9.955], [9.551, 10.368, 11.209], [4.386, 8.223, 7.405], [0.3, 0.186, 12.104], [6.209, 0.022, 7.324], [9.712, 0.527, 9.69], [0.701, 8.116, 7.146], [10.209, 9.089, 5.127], [1.669, 6.331, 8.796], [4.757, 2.786, 15.443], [6.171, 10.5, 5.694], [0.667, 1.459, 7.584], [8.241, 6.343, 10.328], [5.833, 3.887, 14.847], [4.193, 7.56, 9.887], [5.818, 1.536, 5.232], [7.659, 10.104, 5.118], [1.819, 3.884, 7.834], [4.148, 8.184, 5.782], [5.887, 1.155, 8.433], [1.2, 8.951, 5.842], [4.926, 4.071, 5.679], [9.696, 1.158, 8.174], [5.078, 9.391, 5.192], [9.728, 4.038, 12.543], [6.235, 4.281, 11.567], [1.77, 10.483, 5.854], [5.759, 2.565, 7.642], [2.433, 8.018, 19.845], [5.109, 2.884, 23.075], [1.109, 9.888, 21.487], [6.882, 5.33, 12.555], [5.418, 1.439, 18.972], [8.92, 9.632, 18.909], [7.775, 8.134, 21.972], [1.325, 2.914, 17.658], [5.112, 6.382, 23.074], [3.966, 1.134, 23.497], [4.433, 9.588, 17.836], [6.408, 8.132, 23.445], [2.118, 6.338, 17.789], [1.111, 6.386, 21.486], [6.359, 9.886, 21.488], [4.067, 3.879, 16.515], [1.156, 4.634, 23.442], [8.885, 2.884, 21.683], [8.887, 6.384, 21.682], [6.42, 6.544, 19.451], [7.617, 8.276, 19.792], [10.957, 0.414, 15.608], [10.453, 8.417, 19.532], [3.726, 7.639, 18.098], [2.294, 1.237, 19.821], [10.458, 0.547, 18.843], [9.215, 4.634, 23.494], [8.721, 4.686, 18.183], [6.356, 2.885, 21.488], [3.967, 8.135, 23.496], [10.285, 4.641, 19.546], [2.775, 6.012, 14.496], [1.106, 2.883, 21.484], [10.361, 2.883, 23.071], [3.965, 4.635, 23.499], [5.063, 8.038, 19.611], [6.407, 4.633, 23.444], [10.364, 9.883, 23.075], [7.767, 0.712, 19.716], [10.36, 6.383, 23.072], [1.159, 1.135, 23.444], [10.246, 2.124, 16.462], [2.524, 4.634, 21.971], [3.637, 9.885, 21.684], [5.847, 10.004, 19.348], [6.36, 6.384, 21.487], [9.471, 9.015, 17.056], [7.32, 6.418, 17.59], [2.295, 4.456, 19.885], [9.218, 1.136, 23.499], [5.111, 9.884, 23.073], [7.774, 1.134, 21.973], [5.072, 8.332, 13.586], [1.517, 9.852, 19.352], [5.747, 5.368, 16.435], [10.452, 7.277, 15.232], [3.634, 2.885, 21.686], [3.638, 6.383, 21.685], [7.182, 1.82, 17.757], [6.407, 1.136, 23.446], [2.524, 1.133, 21.97], [0.82, 6.462, 19.319], [1.954, 9.052, 17.514], [8.886, 9.884, 21.691], [2.526, 8.134, 21.97], [6.816, 3.817, 17.487], [9.217, 8.131, 23.498], [1.158, 8.135, 23.443], [7.773, 4.634, 21.97], [4.794, 7.235, 16.348], [0.79, 9.019, 15.947], [11.048, 2.746, 19.461], [7.068, 10.074, 17.696], [9.876, 6.36, 17.784], [1.344, 5.048, 15.907], [1.695, 1.212, 13.693], [9.152, 2.653, 18.377], [2.315, 9.22, 14.557], [8.684, 7.294, 16.256], [7.567, 4.905, 19.859], [9.502, 4.208, 16.267], [11.12, 2.89, 14.842], [3.92, 3.24, 18.849], [5.54, 9.677, 15.816], [5.588, 1.62, 16.256], [8.319, 1.728, 16.028], [4.887, 5.677, 18.435], [8.212, 3.76, 14.309], [3.221, 7.679, 13.712], [7.53, 8.567, 15.123], [7.141, 7.52, 13.194], [7.502, 5.937, 15.14], [3.735, 2.062, 14.45]]}, "run_times": ["melt and quench of 2 cells with the learned potential PET-MAD, 64 runs (165 atoms): 2,073 to 5,273 s each on 4 vCPUs (AMD EPYC, Intel Xeon).", "r²SCAN relaxation, 128 runs (165 atoms): 131 to 2,076 s each on 16 vCPUs (AMD EPYC, Intel Xeon).", "HSE06 single point, 4 runs (165 atoms): 405 to 463 s each on 16 vCPUs (AMD EPYC)."]}